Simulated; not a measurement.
{"formula": "SrLa4Al4TiO15", "space_group": "Cmmm", "property": "large polarons", "method": {"name": "r²SCAN, by Fröhlich's model and Feynman's solution of it, from the band masses, the Born charges and the vibrations at Γ", "program": "dft", "known_error": "In our tests on six simple semiconductors and halides, the electrons' coupling lay within 20% of the value that follows from measurements in five (listed by Devreese, arXiv:cond-mat/0004497) and was half of it in CuCl (whose measured phonon we took from memory), and holes, edges of d or f bands and compounds of Pb, Bi or Po weren't tested."}, "notes": ["Masses are in electron masses, at the polar phonons' energy from each band edge, and α is the Fröhlich coupling. The model leaves out short-range forces, which can trap a carrier whatever its α.", "The remaining notes are on the crystal's structure and ground state.", "In a wide-gap oxide of Ti, V, Nb, Ta, Mo or W, the gap in r²SCAN is typically 0 to 15% below the measured edge of absorption, by our tests."], "values": {"electron_frohlich_coupling": 6.6, "electron_polaron_binding_meV": null, "electron_polaron_mass_m_e": null, "hole_frohlich_coupling": null, "hole_polaron_binding_meV": null, "hole_polaron_mass_m_e": null, "mean_longitudinal_polar_phonon_meV": 71}, "structure": {"cell": {"a": 5.378, "b": 26.954, "c": 3.822}, "sites": [["Sr", "2a", 0, 0, 0], ["La", "4i", 0, 0.2, 0], ["La", "4i", 0, 0.3973, 0], ["Al", "4j", 0, 0.1013, 0.5], ["Al", "4j", 0, 0.2992, 0.5], ["Ti", "2c", 0.5, 0, 0.5], ["O", "2b", 0.5, 0, 0], ["O", "4f", 0.25, 0.25, 0.5], ["O", "4i", 0, 0.1031, 0], ["O", "4i", 0, 0.2998, 0], ["O", "8q", 0.2485, 0.4478, 0.5], ["O", "8q", 0.2487, 0.3491, 0.5]], "relaxed_in": "r²SCAN", "starting_structure": "a calculated one from the Alexandria database"}, "ground_state": {"method": "r²SCAN", "program": "dft", "energy_above_hull_meV_per_atom": 9, "magnetic_order": "none"}, "notes_on_the_results": {"notes": ["ε∞ is 4.60 and ε₀ is 36.9, and 1/ε∞ − 1/ε₀, as a mean over directions, is 0.190. The longitudinal polar modes that screen most lie between 34 and 95 meV.", "Electrons: the conductivity mass is 2.9, and α uses ⟨√m⟩² = 6.0. Summed over the polar modes, α is 6.60, and with a mean phonon of 70 meV the length √(ħ/2mω) is 3.0 Å. The polaron is bound by 528 meV, and its mass is 140. With the band's anisotropy, the coupling adds to the polaron's mass, to first order, as α = 11.72 would in a round band. By direction and band, the masses run from about 0.95 to 120 or more, so one mass stands for them only roughly. The polaron's binding and mass count as no value, since so strongly coupled a carrier may well trap itself and hop, which a large polaron's model doesn't describe.", "Holes: the conductivity mass is 1.6, and α uses ⟨√m⟩² = 2.1, over 3 bands. Summed over the polar modes, α is 3.93, and with a mean phonon of 71 meV the length √(ħ/2mω) is 5.0 Å. The polaron is bound by 293 meV, and its mass is 4.5. With the band's anisotropy, the coupling adds to the polaron's mass, to first order, as α = 4.50 would in a round band. The bands' mixing, which is left out, would make the polaron heavier. By direction and band, the masses run from about 0.67 to 63 or more, so one mass stands for them only roughly. So heavy a carrier, with so short a length, may really be a small polaron, which this model doesn't describe. The conductivity mass and the polaron's mass are unsure, since they depend on how the band is interpolated and averaged between the calculated directions. The band is no ellipsoid, and by a rough estimate its warping could change the polaron's mass by over a fifth. None of these numbers for the holes counts as a value, since in some directions their band turns back short of the energy at which its mass is fitted, so that the fitted masses jump from one direction to the next, and since in r²SCAN another valley, or a flat stretch of the band, lies within 0.05 eV of their edge, and the model leaves that out.", "Each band within 0.12 eV of an edge is calculated out to 0.4 Å⁻¹ from it, and interpolated smoothly between the calculated directions. The conductivity mass is from the carriers' mean squared speed in those bands, by Boltzmann's weights. Their kT is set to two fifths of the phonons' energy, so that a parabolic band's current would be carried at that energy.", "For the coupling and the range of masses, a band is taken as a parabola in each direction, which understates α and the polaron's mass where it flattens further out. Where it doesn't reach the phonons' energy, the parabola is fitted where it comes nearest to that, and is rough. In the coupling, a split-off band counts by its Boltzmann factor at 300 K, or is left out if it's over 0.04 eV away and flat in some direction. A polaron's mass is the conductivity mass times the factor that Feynman's whole solution gives for the ellipsoid that best fits its band."]}, "run_times": {"this_property": ["r²SCAN DFPT Γ-point phonons, permittivity and Born charges with their ground state (25 atoms, 30 k-points, further k-points of its own for the field's response): 67 s on 16 vCPUs (AMD EPYC).", "r²SCAN single point with band energies, 2 runs (25 atoms, 30 k-points, bands at 56 k-points): 10 to 15 s each on 16 vCPUs (AMD EPYC).", "r²SCAN single point with band energies, 3 runs (25 atoms, 30 k-points): from 12 s (bands at 14 k-points) to 15 s (bands at 15 k-points) on 4 vCPUs (AMD EPYC), summing to 41 s.", "Together these used 27 vCPU-minutes."]}}